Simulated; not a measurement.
{"formula": "MoNi14Cu", "space_group": "P4/mmm", "property": "electric field gradients and quadrupole couplings", "method": {"name": "r²SCAN", "program": "our DFT code", "known_error": "In our tests on 74 crystals, none a known magnet or with a U, 83 quadrupole couplings lay typically 10% from the measured ones, but small ones can be far off, and in four salts with nearly degenerate d orbitals Fe's Mössbauer splittings were mostly 1.6 to 3 times too large."}, "notes": ["The gradients are for atoms at rest. Vzz is the tensor's principal value of largest size. A coupling is the size of eQVzz/h, for the isotope's tabulated quadrupole moment Q (Stone, IAEA, INDC(NDS)-0833, 2021). A site's number counts its element's sites in the structure's order.", "The gradients are those of the magnetic state, whose order, uneven filling of the orbitals or slight distortion can give a site a gradient or an asymmetry that the structure's symmetry forbids. Where it makes a site's atoms differ, the largest is given. An NQR line leaves out the hyperfine field of that order, which would split it.", "The remaining notes are on the crystal's structure and ground state.", "r²SCAN can give a metal moments that are too large, or that the real one lacks, and can choose the wrong order."], "caution": "Some of these results are doubtful; see the notes after them.", "structure": {"cell": {"a": 4.975, "c": 7.012}, "sites": [["Mo", "1a", 0, 0, 0], ["Ni", "1b", 0, 0, 0.5], ["Ni", "1d", 0.5, 0.5, 0.5], ["Ni", "2e", 0, 0.5, 0.5], ["Ni", "2f", 0, 0.5, 0], ["Ni", "8r", 0.2508, 0.2508, 0.2546], ["Cu", "1c", 0.5, 0.5, 0]], "relaxed_in": "r²SCAN", "starting_structure": "a calculated one from the Alexandria database"}, "values": {"sites": {"Mo": {"Vzz_1e21_V_per_m2": -1.0, "asymmetry": 0.0, "isotope": "95Mo", "quadrupole_coupling_size_MHz": 0.53, "highest_NQR_line_MHz": 0.159}, "Ni1": {"Vzz_1e21_V_per_m2": 2.79, "asymmetry": 0.0, "isotope": "61Ni", "quadrupole_coupling_size_MHz": 10.9, "highest_NQR_line_MHz": 5.47}, "Ni2": {"Vzz_1e21_V_per_m2": -1.57, "asymmetry": 0.0, "isotope": "61Ni", "quadrupole_coupling_size_MHz": 6.15, "highest_NQR_line_MHz": 3.08}, "Ni3": {"Vzz_1e21_V_per_m2": 1.03, "asymmetry": 0.87, "isotope": "61Ni", "quadrupole_coupling_size_MHz": 4.02, "highest_NQR_line_MHz": 2.25}, "Ni4": {"Vzz_1e21_V_per_m2": 4.4, "asymmetry": 0.44, "isotope": "61Ni", "quadrupole_coupling_size_MHz": 17.2, "highest_NQR_line_MHz": 8.89}, "Ni5": {"Vzz_1e21_V_per_m2": -0.95, "asymmetry": 0.67, "isotope": "61Ni", "quadrupole_coupling_size_MHz": 3.73, "highest_NQR_line_MHz": 2.0}, "Cu": {"Vzz_1e21_V_per_m2": 0.26, "asymmetry": 0.0, "Vzz_axis": "along c", "isotope": "63Cu", "quadrupole_coupling_size_MHz": 1.38, "highest_NQR_line_MHz": 0.69}}}, "ground_state": {"method": "r²SCAN", "program": "our DFT code", "energy_above_hull_meV_per_atom": 47, "magnetic_order": "ferromagnetic", "kind_of_order_is_decided_in_this_method": false}, "notes_on_the_results": {"notes": ["At Cu, a coarser mesh of k-points changes the gradient by 11%.", "By Löwdin's projections, Cu's d orbitals hold 9.76 electrons, and dxy + dx²−y² − (dxz + dyz)/2 − dz² is 0.00, with z along the axis of Vzz. These counts move charge from anions to cations, so they compare only between sites with like neighbours, and to about 0.03 electron. A positive imbalance makes Vzz more positive, but uneven p orbitals, which aren't counted, often outweigh it.", "The gradient at Ni1, Ni2, Ni3, Ni4 and Ni5 is less sure than the known error says. In our repeats of gradients over 0.3 × 10²¹ V/m² that passed our other checks, our DFT code's and VASP's sizes differed by over a quarter at 17 of 48 sites of Ni and 12 of 44 of Ir, against 4% of all others.", "At Mo, Ni1, Ni2, Ni3, Ni4 and Ni5, a coarser mesh of k-points may change the gradient by up to a quarter, or by 0.04 × 10²¹ V/m² where it is small.", "Where the asymmetry is near 1, Vzz's sign and axis say little.", "The remaining notes are on the crystal's structure and ground state.", "The magnetic order is undecided, since the lowest states are too close to rank with confidence."]}, "run_times": {"this_property": ["Our DFT code, r²SCAN single point with electric field gradients, 2 runs (16 atoms, spin-polarised): 61 s (490 k-points) and 1.9 min (1,134 k-points) on 16 vCPUs (Intel Xeon).", "Our DFT code, r²SCAN single point (16 atoms, 1,200 k-points, spin-polarised): 2.0 min on 16 vCPUs (Intel Xeon).", "Together these used 78 vCPU-minutes."]}}